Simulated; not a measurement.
{"formula": "C12H11CuIN3O", "space_group": "P-1", "property": "band gap", "method": {"name": "HSE06, without phonons or spin–orbit coupling, but for the values that name the coupling", "program": "dft", "known_error": "In our tests on 80 compounds of Cu or Ag, HSE06 missed the measured gap by 0.35 eV on average, and was usually too narrow."}, "notes": ["The change that spin–orbit coupling makes to the gap is from HSE06 made self-consistent with it.", "Coordinates of k are in the reciprocal axes of the conventional cell.", "The remaining notes are on the crystal's structure and ground state.", "r²SCAN binds monovalent Cu in halides too weakly against divalent Cu and the metal, by 0.3 to 0.5 eV for each Cu atom in our tests against measurement. So it makes the real CuCl, CuBr and CuI unstable, and halides with less Cu too stable."], "values": {"band_gap_eV": 2.82, "gap_type": "direct", "valence_top_at": "zone-boundary point k = (0, 0.5, −0.5)", "conduction_bottom_at": "zone-boundary point k = (0, 0.5, −0.5)", "least_direct_gap_eV": 2.82, "band_gap_with_spin_orbit_eV": 2.77, "least_direct_gap_with_spin_orbit_eV": 2.77}, "structure": {"cell": {"a": 8.008, "b": 9.276, "c": 9.716, "alpha": 90.19, "beta": 73.58, "gamma": 64.43}, "sites": [["Cu", "2i", 0.079, 0.0336, 0.0867], ["C", "2i", 0.0149, 0.2328, 0.7567], ["C", "2i", 0.0451, 0.3513, 0.1592], ["C", "2i", 0.0934, 0.4789, 0.1603], ["C", "2i", 0.1286, 0.7963, 0.2967], ["C", "2i", 0.1257, 0.3962, 0.598], ["C", "2i", 0.2299, 0.6971, 0.3819], ["C", "2i", 0.2523, 0.471, 0.0488], ["C", "2i", 0.2513, 0.9756, 0.3213], ["C", "2i", 0.3083, 0.2092, 0.956], ["C", "2i", 0.3407, 0.7433, 0.4419], ["C", "2i", 0.3582, 0.335, 0.9446], ["C", "2i", 0.347, 0.8878, 0.4141], ["O", "2i", 0.2264, 0.2837, 0.4996], ["N", "2i", 0.0189, 0.3857, 0.731], ["N", "2i", 0.1529, 0.2176, 0.0616], ["N", "2i", 0.1467, 0.9303, 0.2606], ["H", "2i", 0.0121, 0.7771, 0.128], ["H", "2i", 0.0864, 0.6442, 0.7651], ["H", "2i", 0.1602, 0.1358, 0.7003], ["H", "2i", 0.1079, 0.5194, 0.5872], ["H", "2i", 0.2233, 0.584, 0.3986], ["H", "2i", 0.2932, 0.5685, 0.0416], ["H", "2i", 0.2596, 0.0858, 0.293], ["H", "2i", 0.3904, 0.0985, 0.8795], ["H", "2i", 0.4188, 0.67, 0.5109], ["H", "2i", 0.4279, 0.9304, 0.461], ["H", "2i", 0.4816, 0.326, 0.8563], ["I", "2i", 0.3038, 0.8214, 0.8492]], "relaxed_in": "r²SCAN+rVV10", "starting_structure": "a measured one from the Crystallography Open Database"}, "ground_state": {"method": "r²SCAN+rVV10", "program": "dft", "energy_above_hull_meV_per_atom": 222, "band_gap_eV": 1.73, "band_gap_with_spin_orbit_eV": 1.71, "magnetic_order": "none"}, "run_times": {"this_property": ["HSE06 single point with band energies (58 atoms, 18 k-points, bands at 6 k-points): 41 s on 32 vCPUs (AMD EPYC).", "HSE06 single point with band energies (58 atoms, 8 k-points, bands at 2 k-points): 30 s on 16 vCPUs (AMD EPYC).", "HSE06+SOC single point with band energies (58 atoms, 8 k-points, bands at 2 k-points): 2.6 min on 32 vCPUs (AMD EPYC).", "Together these used 1.9 vCPU-hours."]}}